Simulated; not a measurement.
{"formula": "GeWO4", "space_group": "C2/c", "property": "electric field gradients and quadrupole couplings", "method": {"name": "r²SCAN+U (U = 3 eV on W)", "program": "dft", "known_error": "In our tests on 74 crystals, none a known magnet or with a U, 83 quadrupole couplings lay typically 10% from the measured ones, but small ones can be far off, and in four salts with nearly degenerate d orbitals Fe's Mössbauer splittings were mostly 1.6 to 3 times too large."}, "notes": ["The gradients are for atoms at rest. Vzz is the tensor's principal value of largest size. A coupling is the size of eQVzz/h, for the isotope's tabulated quadrupole moment Q (Stone, IAEA, INDC(NDS)-0833, 2021). A site's number counts its element's sites in the structure's order.", "Spin–orbit coupling is left out, which can move the gradients at and beside W. In our tests it moved some heavy elements' by next to nothing, and Bi's in Bi₂Se₃ by over half.", "We haven't compared a gradient at W with measurement, so the known error doesn't cover it.", "The remaining notes are on the crystal's structure and ground state.", "In our tests on oxides, the gap in r²SCAN with a U missed measured ones by 0.5 eV on average, and was about as often too wide as too narrow."], "values": {"sites": {"Ge": {"Vzz_1e21_V_per_m2": 11.8, "asymmetry": 0.51, "isotope": "73Ge", "quadrupole_coupling_size_MHz": 56.1, "highest_NQR_line_MHz": 9.15}, "W": {"Vzz_1e21_V_per_m2": -19.2, "asymmetry": 0.66}, "O1": {"Vzz_1e21_V_per_m2": 3.89, "asymmetry": 0.61, "Vzz_axis": "at 15° to its shortest bond (to W)", "isotope": "17O", "quadrupole_coupling_size_MHz": 2.41, "highest_NQR_line_MHz": 0.68}, "O2": {"Vzz_1e21_V_per_m2": 2.13, "asymmetry": 0.44, "Vzz_axis": "at 76° to its shortest bond (to W)", "isotope": "17O", "quadrupole_coupling_size_MHz": 1.32, "highest_NQR_line_MHz": 0.382}}}, "structure": {"cell": {"a": 11.305, "b": 5.8, "c": 5.032, "beta": 112.15}, "sites": [["Ge", "4c", 0.25, 0.25, 0], ["W", "4e", 0, 0.1855, 0.25], ["O", "8f", 0.0994, 0.0929, 0.6368], ["O", "8f", 0.1183, 0.3739, 0.2176]], "relaxed_in": "r²SCAN+U (U = 3 eV on W)", "starting_structure": "a calculated one from the Open Quantum Materials Database"}, "ground_state": {"method": "r²SCAN+U", "program": "dft", "energy_above_hull_meV_per_atom": 239, "magnetic_order": "none"}, "notes_on_the_results": {"notes": ["By Löwdin's projections, O1's p orbital along the axis of Vzz holds 1.57 electrons, and the two across it 1.70 each on average; O2's p orbital along the axis of Vzz holds 1.57 electrons, and the two across it 1.62 each on average. These counts move charge from anions to cations, so they compare only between sites with like neighbours, and to about 0.03 electron. In our tests an imbalance of under 0.2 electron followed the gradient poorly.", "The remaining notes are on the crystal's structure and ground state.", "Another structure of this formula, one from the Materials Project in space group Pnna, lies 159 meV per atom below the crystal."]}, "run_times": {"this_property": ["r²SCAN+U single point with electric field gradients (12 atoms, 256 k-points): 18 s on 4 vCPUs (AMD EPYC).", "r²SCAN+U single point (12 atoms, 256 k-points): 25 s on 4 vCPUs (AMD EPYC).", "Together these used 2.9 vCPU-minutes."]}}